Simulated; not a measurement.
{"formula": "KH2PO3S", "space_group": "Cm", "property": "Bader charges", "method": {"name": "r²SCAN, with Bader's analysis of the density", "program": "our DFT code", "known_error": "In our tests on over 100 crystals, our DFT code's and VASP's mean charges of an element differed by 0.01 e in the median, and by about 0.3 e at most, in perchlorates, where our DFT code's match a calculation with all the electrons."}, "notes": ["A Bader charge is not an oxidation state: in a salt it's usually smaller, and in an alloy it also counts how the atoms share the space.", "Our own script averages the atoms' charges, and gives any maximum of the density on a bond between two like atoms of a non-metal or metalloid to those atoms.", "The remaining notes are on the crystal's structure and ground state.", "The gap in r²SCAN is typically 20 to 30% too narrow, by our tests."], "structure": {"cell": {"a": 6.51, "b": 6.311, "c": 5.925, "beta": 109.51}, "sites": [["K", "2a", 0, 0, 0], ["H", "4b", 0.1734, 0.1906, 0.5808], ["P", "2a", 0.5003, 0, 0.5001], ["O", "2a", 0.2612, 0, 0.4854], ["O", "4b", 0.1133, 0.305, 0.6627], ["S", "2a", 0.5461, 0, 0.1871]], "relaxed_in": "r²SCAN", "starting_structure": "a measured one from the Crystallography Open Database"}, "values": {"mean_charges_e": {"K": 0.88, "H": 0.67, "P": 3.42, "O": -1.5, "S": -1.14}, "mean_basin_volumes_Å3": {"K": 20.7, "H": 1.2, "P": 4.5, "O": 16.9, "S": 36.4}}, "ground_state": {"method": "r²SCAN", "program": "our DFT code", "energy_above_hull_meV_per_atom": 0, "magnetic_order": "none"}, "run_times": {"this_property": ["Our DFT code, r²SCAN single point with Bader charges (8 atoms, 360 k-points): 13 s on 4 vCPUs (AMD EPYC)."]}}